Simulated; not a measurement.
{"formula": "BiOF", "space_group": "Pnma", "property": "phonon spectrum", "method": {"name": "harmonic phonons by finite displacements in r²SCAN+rVV10", "program": "The DFT code for the forces and phonopy 4.13 for the interpolation, with our own scripts for the force constants and sums", "known_error": "In our tests of r²SCAN on insulators without moments, the highest optical frequency at Γ, without any longitudinal shift, was typically 1.3% from the measured one (91 crystals) and the entropy at 298 K 1.2% (62), with nine in ten within about 6 and 4%, but one soft polar mode was 30% too low."}, "notes": ["The force constants are from frozen waves at 9 distinct wavevectors, on a superlattice that is at least 14 Å across.", "The LO–TO splitting is from Born charges and ε∞ found by perturbation theory with r²SCAN.", "The optical frequencies at Γ are without the shift of the longitudinal modes.", "The sums over the modes are given whether or not the crystal survives to each temperature, and leave out anharmonicity and thermal expansion.", "An instability between the calculated wavevectors could be missed, as could a weak one to a uniform strain.", "The Debye temperature is that of a Debye spectrum with the same mean frequency, and can lie far from the usual one, which rests on the sound waves.", "The dispersion's lines are in the reciprocal axes of the conventional cell, and run from Γ up to the wave that doubles the primitive cell. A point with * is interpolated, which is least sure for the lowest branches, and can make a real mode imaginary. At ζ = 0 the longitudinal modes have their shift for that direction.", "Wavevectors q are in the reciprocal axes of the conventional cell.", "The vibrations are calculated without spin–orbit coupling, which can shift them with such heavy atoms.", "The remaining notes are on the crystal's structure and ground state.", "Without spin–orbit coupling, a wide gap in r²SCAN+rVV10 of an oxide of Bi is typically within about 10% of the measured edge of absorption.", "With spin–orbit coupling a gap in r²SCAN+rVV10 is usually too narrow, so it needn't be nearer the real one than the gap without."], "caution": "The crystal's structure or ground state is in some doubt; see the notes after the results.", "structure": {"cell": {"a": 6.227, "b": 3.742, "c": 7.329}, "sites": [["Bi", "4c", 0.2194, 0.25, 0.0888], ["O", "4c", 0.3626, 0.25, 0.4353], ["F", "4c", 0.4519, 0.25, 0.8328]], "relaxed_in": "r²SCAN+rVV10", "starting_structure": "a calculated one from the Materials Project"}, "values": {"has_imaginary_modes": false, "highest_frequency_cm-1": 562, "optical_frequencies_at_gamma_cm-1": [38, 70, 72, 77, 78, 116, 123, 124, 127, 136, 136, 164, 167, 178, 184, 187, 194, 195, 220, 220, 278, 324, 338, 344, 373, 385, 417, 442, 448, 452, 472, 486, 516], "highest_longitudinal_frequency_at_gamma_cm-1": 562, "frequencies_at_zone_boundary_cm-1": {"q = (0, 0, 1/2)": [28, 28, 42, 42, 77, 77, 78, 78, 108, 108, 128, 128, 152, 152, 154, 154, 185, 185, 188, 188, 231, 231, 287, 287, 328, 328, 364, 364, 426, 426, 446, 446, 460, 460, 516, 516], "q = (1/2, 0, 0)": [41, 41, 48, 48, 59, 59, 76, 76, 101, 101, 138, 138, 150, 150, 157, 157, 182, 182, 186, 186, 221, 221, 278, 278, 356, 356, 358, 358, 414, 414, 449, 449, 463, 463, 536, 536], "q = (1/2, 0, 1/2)": [41, 41, 53, 53, 74, 74, 76, 76, 93, 93, 137, 137, 143, 143, 166, 166, 168, 168, 175, 175, 240, 240, 295, 295, 345, 345, 360, 360, 410, 410, 450, 450, 461, 461, 532, 532], "q = (0, 1/2, 0)": [63, 63, 82, 82, 83, 83, 93, 93, 135, 135, 136, 136, 153, 153, 163, 163, 174, 174, 182, 182, 233, 233, 239, 239, 280, 280, 341, 341, 361, 361, 376, 376, 520, 520, 521, 521], "q = (0, 1/2, 1/2)": [70, 70, 72, 72, 88, 88, 100, 100, 118, 118, 144, 144, 158, 158, 164, 164, 177, 177, 179, 179, 237, 237, 253, 253, 289, 289, 333, 333, 352, 352, 382, 382, 519, 519, 520, 520], "q = (1/2, 1/2, 0)": [70, 70, 70, 70, 86, 86, 86, 86, 131, 131, 131, 131, 153, 153, 153, 153, 169, 169, 169, 169, 232, 232, 232, 232, 308, 308, 308, 308, 374, 374, 374, 374, 524, 524, 524, 524], "q = (1/2, 1/2, 1/2)": [71, 71, 71, 71, 88, 88, 88, 88, 131, 131, 131, 131, 143, 143, 143, 143, 181, 181, 181, 181, 224, 224, 224, 224, 321, 321, 321, 321, 371, 371, 371, 371, 523, 523, 523, 523]}, "dispersion_cm-1": {"(ζ, 0, 0)": {"ζ = 0": [0, 0, 0, 38, 70, 72, 77, 77, 116, 123, 127, 136, 136, 164, 167, 177, 178, 184, 187, 194, 195, 220, 269, 278, 338, 344, 373, 385, 417, 422, 442, 448, 452, 472, 486, 562], "ζ = 1/4*": [24, 30, 37, 47, 63, 65, 75, 78, 99, 121, 132, 136, 137, 158, 164, 172, 175, 182, 185, 193, 210, 223, 272, 280, 342, 348, 368, 375, 416, 417, 444, 453, 454, 470, 505, 557], "ζ = 1/2": [41, 41, 48, 48, 59, 59, 76, 76, 101, 101, 138, 138, 150, 150, 157, 157, 182, 182, 186, 186, 221, 221, 278, 278, 356, 356, 358, 358, 414, 414, 449, 449, 463, 463, 536, 536]}, "(0, ζ, 0)": {"ζ = 0": [0, 0, 0, 38, 70, 72, 77, 77, 116, 123, 124, 136, 136, 164, 167, 178, 184, 187, 194, 195, 220, 220, 248, 278, 324, 338, 344, 373, 417, 442, 448, 452, 472, 486, 516, 545], "ζ = 1/4*": [38, 47, 61, 64, 69, 89, 98, 112, 112, 117, 126, 133, 155, 157, 162, 168, 176, 182, 189, 214, 221, 224, 225, 233, 296, 332, 341, 344, 386, 390, 401, 427, 483, 526, 530, 531], "ζ = 1/2": [63, 63, 82, 82, 83, 83, 93, 93, 135, 135, 136, 136, 153, 153, 163, 163, 174, 174, 182, 182, 233, 233, 239, 239, 280, 280, 341, 341, 361, 361, 376, 376, 520, 520, 521, 521]}, "(0, 0, ζ)": {"ζ = 0": [0, 0, 0, 38, 70, 72, 77, 77, 116, 123, 124, 127, 136, 161, 164, 167, 178, 184, 187, 195, 220, 220, 278, 296, 324, 338, 344, 385, 417, 433, 442, 448, 452, 472, 515, 516], "ζ = 1/4*": [14, 21, 36, 42, 61, 76, 77, 85, 105, 124, 127, 130, 135, 153, 160, 170, 177, 183, 187, 193, 225, 227, 281, 293, 320, 341, 347, 379, 422, 429, 443, 450, 452, 469, 516, 516], "ζ = 1/2": [28, 28, 42, 42, 77, 77, 78, 78, 108, 108, 128, 128, 152, 152, 154, 154, 185, 185, 188, 188, 231, 231, 287, 287, 328, 328, 364, 364, 426, 426, 446, 446, 460, 460, 516, 516]}}, "density_of_states": {"bin_width_cm-1": 40, "percent_of_modes": [2, 14, 10, 16, 13, 7, 4, 3, 8, 5, 5, 3, 4, 5]}, "mean_frequency_cm-1": 231, "mean_frequency_by_element_cm-1": {"Bi": 108, "O": 391, "F": 195}, "debye_temperature_of_the_mean_frequency_K": 444, "widest_gap_cm-1": 0, "zero_point_energy_meV_per_atom": 43.0, "vibrational_free_energy_meV_per_atom": {"50 K": 42, "100 K": 39, "200 K": 22, "298 K": -4, "600 K": -124, "1000 K": -342}, "vibrational_entropy_J_per_K_mol_atoms": {"50 K": 3.5, "100 K": 10.1, "200 K": 21.3, "298 K": 29.5, "600 K": 45.8, "1000 K": 58.2}, "isochoric_heat_capacity_J_per_K_mol_atoms": {"50 K": 6.3, "100 K": 12.8, "200 K": 19.3, "298 K": 21.9, "600 K": 24.1, "1000 K": 24.6}, "isochoric_specific_heat_at_298_K_J_per_g_K": 0.269, "mean_on_site_force_constant_N_per_m": {"Bi": 203, "O": 155, "F": 49}, "rms_displacement_along_one_axis_at_298_K_Å": {"Bi": 0.083, "O": 0.092, "F": 0.13}, "rms_displacement_along_one_axis_at_0_K_Å": {"Bi": 0.031, "O": 0.057, "F": 0.073}, "rms_displacement_by_axis_at_298_K_Å": {"Bi": {"a": 0.082, "b": 0.085, "c": 0.082}, "O": {"a": 0.09, "b": 0.085, "c": 0.099}, "F": {"a": 0.128, "b": 0.134, "c": 0.128}}}, "ground_state": {"method": "r²SCAN+rVV10", "program": "dft", "energy_above_hull_meV_per_atom": 14, "magnetic_order": "none"}, "notes_on_the_results": {"notes": ["The zone's boundary is listed only where a wave doubles the cell. The softest mode there has 91% of its kinetic energy on Bi, and moves the atoms mostly along b. Bi moves furthest.", "The spectrum has no gap wider than 6 cm⁻¹.", "The remaining notes are on the crystal's structure and ground state.", "The crystal lies 14 meV per atom above another structure of this formula, a measured one (COD 1008842) in space group P4/nmm."]}, "run_times": {"this_property": ["r²SCAN+rVV10 single point, 13 runs (12 atoms, 64 k-points): 9 to 15 s each on 4 vCPUs (AMD EPYC), summing to 2.8 min.", "r²SCAN+rVV10 single point, 56 runs: from 7 s (24 atoms, 32 k-points) to 43 s (48 atoms, 16 k-points) on 16 vCPUs, summing to 15 min.", "r²SCAN DFPT permittivity and Born charges with their ground state (12 atoms, 48 k-points, further k-points of its own for the field's response): 12 s on 16 vCPUs (AMD EPYC).", "phonopy, phonon spectrum and thermal properties from given force constants (12 atoms): 3 s on 4 vCPUs (AMD EPYC).", "phonopy, phonon density of states from given force constants (12 atoms): 2 s on 4 vCPUs (AMD EPYC).", "phonopy, phonon dispersion from given force constants (12 atoms): 2 s on 4 vCPUs (AMD EPYC).", "Together these used 4.3 vCPU-hours."]}}